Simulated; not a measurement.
{"material": "amorphous In₁₂Ge₇Te₈₁", "family": "selector and phase-change alloys", "design": {"base": "Te", "second": "Ge", "second_percent": 7, "third": "In", "third_percent": 12, "fourth": null, "fourth_percent": 0}, "nominal_atomic_percent": {"Ge": 7.0, "In": 12.0, "Te": 81.0}, "method": "One cell of this glass, which learned potentials quenched from the melt and DFT then relaxed. One cell's values scatter about the glass's. The melts were cooled under a load, which was chosen to bring six trial glasses near their measured densities. So fast a quench leaves more disorder than a real glass has, and the composition may really crystallise or unmix. VASP then calculated the cells in r²SCAN+rVV10 at one k-point, without spin. A cell counts as relaxed if no force is over 0.15 eV/Å. A learned potential proposes how the ions follow a strain or a field, and directions in which it slides are pinned. That can leave one cell's modulus a fifth too high. The moduli are Voigt's averages, an upper bound. Neighbours are counted within 0.4 Å of the sum of their covalent radii but not across four-membered rings, and their means are over the atoms. The mean bond length averages each kind of bond's median. The formation energy is from the elements' crystals and molecules, whose runs had their own cutoff and k-meshes, with no correction. The electrons' responses are plain r²SCAN's. The spectrum is of independent electrons on a finer mesh, with the empty bands raised by HSE06's shift. Tauc's line is fitted where α is 100,000 to 400,000 per cm. The index is at 1550 nm, from that spectrum alone. The index leaves out the defects' absorption, below the Tauc gap or under 0.25 eV in r²SCAN. A nearly gapless cell's index can be a fifth from the others'.", "check_against_measurements": {"summary": "Against measurements on chalcogenide films and glasses, this method's mean error, and its root-mean-square error in a change, were: density 3% low and 4% (32 cases, and 1 with no value); Young's modulus 14% low and 20% (32 cases); index 7% high and 11% (18 cases); dielectric constant κ 4% high and 24% (8 cases, and 2 with no value); Tauc gap 22% low and 29% (27 cases). Over amorphous materials of all sorts, they were 1% high and 2% for 50 bond lengths, and 1% high and 13% for 53 coordination numbers. Between like materials the Tauc gap did no better than predicting no change. There were too few cases to judge dielectric constant κ. No formation energy or thermal conductivity was compared.", "properties": {"density": {"bar": "met", "least_change_taken_as_resolved": "10%"}, "Young's modulus": {"bar": "missed, with an error in a change of 20%, against a bar of 13% and 44% for predicting no change", "least_change_taken_as_resolved": "22%"}, "refractive index": {"bar": "missed, with an error in a change of 11%, against a bar of 3.5% and 22% for predicting no change", "least_change_taken_as_resolved": "13%"}, "mean bond length": {"bar": "missed, with an error in a change of 2.7% among films, against a bar of 2% and 22% for predicting no change", "least_change_taken_as_resolved": "4%"}, "mean coordination number": {"bar": "missed, with an error in a change of 13% (15% among films), against a bar of 10% and 69% for predicting no change", "least_change_taken_as_resolved": "17%"}}, "failed": {"Tauc gap, between like materials": "an error in a change of 29%, against a bar of 9% and 24% for predicting no change"}}, "atoms_in_the_cell": {"Ge": 7, "In": 12, "Te": 81}, "density_g_per_cm3": 5.633, "youngs_modulus_gpa": 19.528, "mean_coordination": 2.66, "mean_bond_length_angstrom": 2.807, "formation_energy_ev_per_atom": -0.023, "bulk_modulus_gpa": 16.821, "shear_modulus_gpa": 7.473, "failures": [], "structure_from_the_learned_potential": {"cubic_cell_side_angstrom": 15.134, "positions_angstrom": {"Ge": [[10.213, 11.385, 11.911], [9.23, 3.794, 14.705], [7.235, 14.809, 6.16], [10.415, 7.422, 7.121], [1.853, 10.512, 13.47], [14.449, 0.434, 4.458], [7.059, 6.643, 0.365]], "In": [[9.001, 14.91, 13.465], [0.707, 11.643, 4.634], [3.294, 14.04, 6.482], [2.683, 14.477, 2.492], [7.977, 0.226, 9.673], [4.108, 9.483, 10.363], [7.386, 10.672, 13.986], [1.655, 5.941, 1.996], [12.738, 9.915, 8.341], [7.107, 4.078, 4.293], [13.846, 12.492, 11.049], [12.376, 8.859, 4.164]], "Te": [[9.059, 3.105, 6.167], [1.671, 0.378, 0.113], [11.282, 12.947, 3.001], [3.631, 12.43, 13.375], [12.001, 5.406, 12.434], [6.642, 14.849, 12.012], [11.263, 12.9, 10.102], [2.955, 4.725, 6.182], [4.098, 0.306, 8.764], [4.767, 2.473, 4.37], [13.472, 12.169, 6.774], [5.476, 13.361, 4.835], [7.675, 10.461, 2.45], [9.268, 5.465, 8.394], [6.546, 6.354, 8.065], [6.133, 11.221, 7.523], [10.403, 1.564, 9.77], [11.482, 1.782, 2.042], [4.703, 12.096, 9.711], [3.439, 7.577, 8.466], [8.516, 1.421, 0.585], [0.164, 8.93, 4.453], [8.776, 8.142, 14.252], [12.47, 14.962, 0.173], [8.495, 13.134, 2.536], [9.86, 12.302, 14.354], [1.018, 3.349, 8.053], [5.447, 0.389, 2.549], [5.33, 11.864, 0.339], [11.895, 3.772, 15.014], [14.413, 13.439, 2.967], [1.876, 0.822, 4.895], [11.539, 7.299, 0.683], [0.716, 13.895, 9.651], [11.275, 4.867, 4.324], [1.246, 8.668, 1.724], [13.694, 9.569, 11.023], [13.491, 3.406, 6.88], [6.354, 1.688, 7.736], [0.077, 1.967, 12.396], [8.436, 13.209, 7.859], [7.411, 8.707, 10.563], [14.527, 13.368, 13.613], [5.345, 8.504, 12.62], [11.723, 9.938, 1.587], [13.024, 0.664, 6.67], [8.572, 5.16, 1.966], [14.096, 2.504, 2.907], [7.185, 5.281, 11.602], [14.368, 1.102, 9.883], [1.093, 4.58, 14.699], [13.014, 7.413, 6.919], [9.261, 3.396, 11.913], [3.59, 3.321, 9.962], [8.962, 0.742, 4.573], [0.784, 4.759, 4.415], [8.165, 9.99, 5.116], [5.789, 6.396, 5.365], [4.484, 5.599, 2.424], [5.347, 8.112, 1.644], [5.523, 2.159, 0.308], [7.661, 11.421, 11.2], [5.664, 5.01, 13.894], [11.082, 8.943, 11.988], [11.504, 0.775, 12.685], [12.633, 4.26, 9.883], [2.746, 2.719, 1.077], [2.815, 1.747, 12.178], [1.487, 10.581, 10.892], [11.011, 11.366, 5.45], [9.872, 9.736, 8.173], [2.044, 11.565, 7.214], [2.56, 8.124, 14.06], [3.048, 11.814, 3.015], [3.901, 9.636, 6.274], [3.107, 5.888, 10.982], [9.651, 7.284, 4.598], [14.779, 10.884, 14.838], [13.13, 6.259, 2.751], [0.191, 5.401, 10.376], [14.567, 6.552, 12.959]]}}, "structure_relaxed_by_dft": {"cubic_cell_side_angstrom": 15.331, "positions_angstrom": {"Ge": [[10.334, 11.599, 12.118], [9.422, 3.847, 14.981], [7.338, 15.01, 6.263], [10.662, 7.428, 7.234], [1.882, 10.668, 13.679], [14.675, 0.489, 4.463], [7.133, 6.644, 0.248]], "In": [[9.183, 15.071, 13.67], [0.739, 11.852, 4.637], [3.308, 14.351, 6.533], [2.796, 14.729, 2.478], [8.124, 0.2, 9.765], [4.086, 9.557, 10.552], [7.495, 10.752, 14.134], [1.672, 6.037, 2.018], [13.051, 9.861, 8.46], [7.275, 4.214, 4.375], [13.955, 12.708, 11.097], [12.482, 8.987, 4.2]], "Te": [[9.159, 3.119, 6.229], [1.794, 0.452, 0.106], [11.426, 12.996, 3.207], [3.749, 12.526, 13.686], [12.194, 5.824, 13.052], [6.869, 14.821, 12.124], [11.321, 13.06, 10.237], [2.692, 4.786, 6.335], [4.187, 0.305, 8.858], [4.958, 2.571, 4.36], [13.506, 12.235, 6.903], [5.527, 13.597, 4.918], [7.988, 10.426, 2.473], [9.276, 5.551, 8.458], [6.763, 6.775, 8.019], [6.115, 11.326, 7.452], [10.406, 1.778, 9.937], [11.673, 1.596, 2.001], [4.862, 12.132, 9.768], [3.405, 7.561, 8.726], [8.656, 1.429, 0.571], [0.083, 9.146, 4.502], [8.9, 8.213, 14.447], [12.801, 15.198, 15.323], [8.635, 13.111, 2.641], [9.982, 12.459, 14.603], [0.762, 3.545, 8.238], [5.568, 0.469, 2.621], [5.469, 11.881, 0.403], [12.085, 3.804, 15.271], [14.514, 13.641, 3.052], [1.94, 0.906, 4.868], [11.678, 7.383, 0.79], [0.579, 14.043, 9.489], [11.482, 4.922, 4.315], [1.078, 8.771, 1.769], [13.91, 9.769, 11.211], [13.596, 3.485, 6.877], [6.431, 1.686, 7.841], [15.318, 1.843, 12.436], [8.53, 13.38, 7.925], [7.473, 8.736, 10.809], [14.948, 13.643, 13.555], [5.466, 8.591, 12.799], [11.902, 10.063, 1.616], [13.197, 0.754, 6.633], [8.632, 5.268, 1.968], [14.209, 2.51, 2.894], [7.346, 5.051, 11.521], [14.442, 1.044, 9.91], [1.178, 4.709, 14.872], [13.273, 7.35, 7.078], [9.553, 3.371, 12.154], [3.561, 3.4, 10.104], [9.116, 0.723, 4.7], [0.69, 4.786, 4.388], [8.061, 9.847, 5.14], [5.671, 6.336, 5.414], [4.486, 5.681, 2.438], [5.349, 8.11, 1.431], [5.687, 2.237, 0.217], [7.78, 11.512, 11.326], [5.855, 4.883, 13.874], [11.306, 9.199, 12.22], [11.677, 0.761, 12.863], [12.679, 4.702, 10.542], [2.907, 2.815, 1.019], [2.751, 1.823, 12.247], [1.567, 10.819, 11.077], [11.091, 11.384, 5.617], [10.186, 9.765, 8.309], [2.031, 11.865, 7.251], [2.401, 8.201, 14.257], [3.052, 12.026, 2.99], [3.826, 9.827, 6.39], [3.147, 5.97, 11.165], [9.827, 7.289, 4.709], [14.974, 11.231, 14.921], [13.347, 6.378, 2.816], [0.1, 5.599, 10.788], [14.951, 6.901, 13.444]]}}, "run_times": ["melt and quench on a learned NEP in LAMMPS, and an anneal on PET-MAD-S 1.6, 6 runs (100 atoms): 868 to 1,350 s each on 4 vCPUs (AMD EPYC).", "r²SCAN+rVV10 relaxation in VASP, 6 runs (100 atoms): 704 to 2,604 s each on 16 vCPUs (AMD EPYC, Intel Xeon).", "r²SCAN response to a field in VASP, with no result, 3 runs: 84 to 4,885 s each on 16 vCPUs (AMD EPYC, Intel Xeon).", "r²SCAN+rVV10 elastic constants in VASP, 6 runs (100 atoms): 942 to 2,334 s each on 16 vCPUs (AMD EPYC, Intel Xeon).", "HSE06 levels in VASP, 4 runs (100 atoms): 238 to 1,498 s each on 16 vCPUs (AMD EPYC, Intel Xeon).", "r²SCAN optical spectrum in VASP, 4 runs (100 atoms): 738 to 1,120 s each on 16 vCPUs (AMD EPYC).", "r²SCAN response to a field in VASP (100 atoms): 2,756 s on 16 vCPUs (AMD EPYC).", "r²SCAN+rVV10 force constants in VASP (100 atoms): 773 s on 16 vCPUs (AMD EPYC)."]}